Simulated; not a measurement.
{"formula": "BaZnMn2F8", "space_group": "P2/m", "property": "band gap and magnetic moments under pressure", "method": {"name": "r²SCAN+U (U = 1.7 eV on Mn), from cells of slightly less and more volume with the shape and atoms relaxed, at 0 K", "program": "dft", "known_error": "In our tests of r²SCAN on nine mostly stiff crystals without moments, the gap's dE/d ln V was on average 1.0 eV from the measured one and its dE/dP 7 meV per GPa, though a soft crystal's error per GPa can be many times that, and those tests say nothing of a magnet's slopes."}, "notes": ["The remaining notes are on the crystal's structure and ground state.", "In our tests on five chlorides and bromides, the gap in r²SCAN with a U was up to 1.5 eV too narrow. We have tested no fluoride, whose gap may be several eV too narrow.", "r²SCAN+U can choose the wrong magnetic order, or give one to a crystal that really has none."], "caution": "Some of these results are doubtful; see the notes after them.", "structure": {"cell": {"a": 4.843, "b": 7.019, "c": 5.118, "beta": 92.03}, "sites": [["Ba", "1a", 0, 0, 0], ["Zn", "1b", 0, 0.5, 0], ["Mn", "2l", 0.5, 0.2702, 0.5], ["F", "2m", 0.4235, 0, 0.722], ["F", "2n", 0.3256, 0.5, 0.7278], ["F", "4o", 0.1665, 0.2987, 0.238]], "relaxed_in": "r²SCAN+U (U = 1.7 eV on Mn)", "starting_structure": "a calculated one from the Alexandria database"}, "values": {"gap_slope_with_pressure_meV_per_GPa": -6.9, "gap_slope_with_log_volume_eV": 0.34, "least_direct_gap_slope_with_log_volume_eV": 0.57, "log_moment_slope_with_log_volume": 0.01, "hydrostatic_bulk_modulus_GPa": 48.5}, "ground_state": {"method": "r²SCAN+U", "program": "dft", "energy_above_hull_meV_per_atom": 101, "band_gap_eV": 3.57, "magnetic_order": "antiferromagnetic"}, "notes_on_the_results": {"notes": ["With 2% less and more volume (steps of 0.02 in ln V), and the shape and atoms relaxed, in the same magnetic order, the pressure changes by +1.04 and −0.91 GPa, which is a bulk modulus of 48.5 GPa. Each 1% of volume changes a by 0.76%, b by 0.05% and c by 0.20%, and the angles too.", "The r²SCAN+U gap changes by −3 meV when squeezed and by +11 meV when stretched, so dE/d ln V is 0.34 eV and dE/dP is −6.9 meV per GPa. The two sides differ, so that slope is rough.", "The least direct gap changes by −7 meV when squeezed and by +15 meV when stretched, so its dE/d ln V is 0.57 eV and its dE/dP is −11.8 meV per GPa. The two sides differ, so that slope is rough.", "The integral of the spin density's size, which is 0.82 μB per atom, changes by −0.02% when squeezed and by +0.02% when stretched, so d ln m/d ln V is 0.01.", "A slope of under 1 eV in the volume is within the method's error, so even its sign is unsure."]}, "run_times": {"this_property": ["r²SCAN+U relaxation in a fixed cell, 7 runs (12 atoms, 240 k-points, spin-polarised): from 27 s to 94 s (both of those: 4 steps) on 16 vCPUs, summing to 5.7 min.", "r²SCAN+U single point with band energies, 3 runs (12 atoms, 240 k-points, bands at 57 k-points, spin-polarised): 17 to 34 s each on 16 vCPUs, summing to 84 s.", "Together these used 1.9 vCPU-hours."]}}